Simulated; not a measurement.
{"formula": "Fe3V2Sb(PO4)6", "space_group": "R3", "property": "refractive index and optical absorption", "method": {"name": "r²SCAN+U by independent particles, moved to HSE06's gap, without excitons, local fields, phonons or spin–orbit coupling", "program": "dft", "known_error": "We have no test on magnets, and in our tests on 54 other crystals with direct gaps over 1.2 eV, it missed the refractive index measured below the gap by 3% on average."}, "notes": ["In a magnet one shift for all transitions is crude, and those within an ion's own shell, which colour many such crystals, are missing. If p, d or f levels of Sb form a band edge, spin–orbit coupling mixes them, which can brighten a weak or forbidden transition, though not one that parity forbids.", "HSE06 can hold up moments and open a false gap in a compound that is really a metal, as many with one d electron or a mixed valence are.", "The onsets share the error of HSE06's gap. In our tests on 44 magnetic insulators of 3d metals, HSE06 missed the measured gap, mostly an edge of absorption, by 0.7 eV on average, and was usually too wide.", "Coordinates of k are in the reciprocal axes of the conventional cell.", "The remaining notes are on the crystal's structure and ground state.", "In our tests on oxides, the gap in r²SCAN with a U missed measured ones by 0.5 eV on average, and was about as often too wide as too narrow.", "r²SCAN+U can choose the wrong magnetic order, or give one to a crystal that really has none."], "values": {"refractive_index_at_long_wavelengths": 1.82, "electronic_permittivity": 3.31, "refractive_index_at_589_nm": 1.75, "refractive_index_at_589_nm_by_polarisation": {"across c": 1.79, "along c": 1.74}, "birefringence_at_long_wavelengths": 0.168, "birefringence_at_589_nm": 0.053, "abbe_number": null, "onset_of_direct_absorption_at_1_per_μm_eV": 1.73, "onset_above_band_gap_eV": 0.02, "onset_of_direct_absorption_at_10_per_μm_eV": 1.94, "direct_absorption_at_589_nm_per_μm": 4.8, "efficiency_of_an_ideal_solar_cell_0.5_μm_thick_by_direct_absorption_percent": 20.2}, "structure": {"cell": {"a": 8.585, "c": 20.775}, "sites": [["Fe", "3a", 0, 0, 0], ["Fe", "3a", 0, 0, 0.2112], ["Fe", "3a", 0, 0, 0.4983], ["V", "3a", 0, 0, 0.3554], ["V", "3a", 0, 0, 0.8601], ["Sb", "3a", 0, 0, 0.7119], ["P", "9b", 0.0025, 0.2938, 0.1046], ["P", "9b", 0.0387, 0.6696, 0.2706], ["O", "9b", 0.0157, 0.1781, 0.7778], ["O", "9b", 0.0173, 0.8349, 0.2802], ["O", "9b", 0.1359, 0.4662, 0.8326], ["O", "9b", 0.1367, 0.6662, 0.3337], ["O", "9b", 0.1412, 0.4645, 0.7107], ["O", "9b", 0.1455, 0.678, 0.2122], ["O", "9b", 0.1645, 0.4844, 0.0977], ["O", "9b", 0.1675, 0.6871, 0.599]], "relaxed_in": "r²SCAN+U (U = 2.5 eV on Fe and 1 eV on V)", "starting_structure": "a calculated one from the Materials Project"}, "ground_state": {"method": "r²SCAN+U", "program": "dft", "energy_above_hull_meV_per_atom": 65, "magnetic_order": "ferrimagnetic"}, "notes_on_the_results": {"notes": ["Every transition is moved up by 0.82 eV, which makes the least direct gap 1.73 eV, as in HSE06. That is also its band gap, to within 0.02 eV.", "The transition across r²SCAN+U's least direct gap, at a point near k = (0.26, 0.37, 0.89), is forbidden or nearly so: its Kane energy 2|p|²/m is under 0.01 eV. No transition at that point up to 3.0 eV higher has a mean Kane energy of 1 eV.", "Up to 9 eV, the mean ε₂, smoothed by 0.1 eV, has peaks of 1.4 at 2.0 eV, 1.4 at 4.4 eV, 1.5 at 5.6 eV and 1.1 at 7.4 eV.", "Light of 589 nm lies above the direct gap, so the index there is the real part of a complex one, which we haven't tested and which can change fast with the wavelength. The mean index doesn't rise from 656 nm to 486, where it is 2.16 and 1.68, so it has no Abbe number.", "Sunlight (AM1.5G) offers 22.1 mA/cm² above the band gap of 1.71 eV, of which a film 500 nm thick on a mirror, with no reflection at its front, absorbs 15.7. With only the radiative loss of a perfect absorber with that gap, a film's efficiency would be 20.2%."]}, "run_times": {"this_property": ["HSE06 single point with band energies (36 atoms, 16 k-points, bands at 4 k-points, spin-polarised): 2.5 min on 16 vCPUs (AMD EPYC).", "r²SCAN+U single point with independent-particle optics (36 atoms, 108 k-points, 258 bands, k·p interpolation between the k-points, spin-polarised): 2.3 min on 16 vCPUs (AMD EPYC).", "r²SCAN+U single point with independent-particle optics (36 atoms, 108 k-points, 1 k-point for the optics, 70 empty bands, spin-polarised): 4.4 min on 16 vCPUs (AMD EPYC).", "Together these used 2.5 vCPU-hours."]}}